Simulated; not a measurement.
{"material": "amorphous SiO₂/largely crystalline HfO₂ with an oxide layer of 75% Zr and 25% Ta", "family": "dipole layers between amorphous silica and largely crystalline hafnia", "design": {"dopant": "Zr", "codopant": "Ta", "share": 25}, "added_cations_1e14_per_cm2": {"Ta": 1.81, "Zr": 5.44}, "method": "Learned potentials made this structure. NEP89 quenched the two films, and PET-MAD relaxed them, and then, with every mass set to 25 u, melted the middle of the stack at 5000 K, held it at 3200 K for 4.5 ps, cooled it to 1400 K in 9 ps and then to 100 K, and relaxed it. r²SCAN at 500 eV (PAW, Γ point, dipole correction) then relaxed it for up to 12 steps, towards 0.12 eV/Å. Atoms tagged 0 stayed where the potentials put them, and those tagged 2 moved as one body. The undoped stacks' and crystalline oxides' values were calculated beforehand in the DFT code, with the same PAW files. A threshold shift is the vacuum step of a blank, which is the same stack with a layer of HfO₂, less this stack's.", "check_against_measurements": "This method missed its check: for six elements, differences between mean shifts were 0.32 V off, where 0.25 was allowed and predicting no change gives 0.44. That supports a large change's direction, and not its size. The other quantities are unchecked. No measured shift was compared for Zr.", "limits": "There is no silicon channel, gate metal or fixed charge, and the layer was put at the interface by hand. The potentials have no explicit long-range electrostatics. PET-MAD's energies favour large dipoles more than r²SCAN's do, so it probably exaggerates differences between layers. The slab's free faces can set its gap. The melt's height is fixed by an assumed volume for each oxide, which the added thickness mostly repeats.", "note": "This is one small glass. Its step scatters from glass to glass by 0.6 to 1.2 V, depending on the layer, so only the mean of many is a prediction. A state's shares are as the DFT code divides it among the atoms, and another division would give other shares.", "zero_of_the_shifts": "The blank only adds HfO₂ to HfO₂, which should shift nothing, yet its vacuum step lies 0.26 ± 0.05 V from that of the stack with no layer, for an unknown cause. So the zero of these shifts is unsure by about that much, and those from the blank were mostly more negative than the measured ones. This layer's mean shift is negative from the blank and positive from the stack with no layer, so the calculation doesn't show which way it moves a threshold.", "threshold_shift_of_all_cells_V": {"mean": -0.126, "standard_error": 0.059, "cells": 127, "mean_from_the_stack_with_no_layer": 0.139}, "r2SCAN": {"vacuum_step_hafnia_less_silica_eV": -0.722, "slab_gap_eV": 3.467, "highest_filled_state_shares": {"O": 0.95, "Si": 0.0, "Hf": 0.05, "Zr": 0.0, "Ta": 0.0}, "lowest_empty_state_shares": {"O": 0.29, "Si": 0.02, "Hf": 0.01, "Zr": 0.67, "Ta": 0.01}, "threshold_shift_V": -0.194, "largest_force_left_eV_per_angstrom": 0.192, "dopants": {"Ta": {"effective_coordination_number": 4.73, "oxygen_bond_angstrom": 1.925, "share_of_its_oxygens_on_Si": 0.2, "share_of_its_oxygens_on_Hf": 0.6}, "Zr": {"effective_coordination_number": 4.96, "oxygen_bond_angstrom": 2.077, "share_of_its_oxygens_on_Si": 0.32, "share_of_its_oxygens_on_Hf": 0.56}}, "Si_O_Si_bridges": 43, "oxygens_on_one_Si": 11, "O_O_bonds": 0}, "structure_from_the_learned_potentials": {"cell_angstrom": [10.5, 10.5, 30.0], "elements": "O O O O O O O O O O Si O O Si O Si O Si Si Si O O Si O Si Si O O O O O O O O O Si Si Si Si O O O O Si Si Si Si O O O O O O Si O Si Si Si O Si Si O O O Si O O O O O O O O O Hf O O Hf O O O O Hf Hf O Hf Hf O O O O O O O Hf Hf Hf O O O Hf O O O O Hf O O O O O Hf Hf O O O O Hf O O O Hf Hf O O Hf Hf O O O Hf O Hf O O Hf Hf O Hf O Hf O O O Zr O O Ta O O O O O O O O Zr O O O O Zr O Zr O O Zr Zr Ta", "tags": "1111110101100110011011001100011111101000000011001010110101000101010000002122121222221111211211111221122111122212122222112121221122222111112122111111111111111111111111111", "positions_angstrom": [[2.772, 5.49, 9.224], [1.641, 9.883, 13.835], [8.614, 9.559, 10.675], [0.445, 10.443, 11.249], [0.247, 4.808, 10.642], [2.61, 4.338, 11.465], [4.453, 9.65, 7.04], [8.802, 4.011, 15.919], [8.537, 1.467, 6.592], [8.724, 6.478, 11.412], [4.007, 4.981, 12.013], [7.376, 3.233, 5.279], [0.946, 4.693, 7.281], [4.264, 2.423, 13.518], [5.62, 10.454, 10.722], [6.876, 3.673, 9.202], [5.668, 2.308, 6.804], [5.024, 10.157, 12.181], [1.76, 4.408, 10.087], [7.638, 4.477, 6.32], [7.841, 4.431, 10.313], [6.93, 2.118, 9.725], [7.037, 1.801, 6.064], [3.736, 7.984, 9.099], [2.417, 9.305, 15.257], [9.971, 10.112, 9.914], [4.227, 7.091, 6.693], [0.634, 2.072, 6.872], [2.06, 8.692, 7.174], [9.593, 9.455, 13.301], [4.756, 3.641, 12.535], [4.738, 5.832, 10.829], [6.376, 9.685, 12.978], [5.272, 2.135, 14.757], [1.48, 5.247, 13.956], [10.15, 5.696, 7.304], [0.964, 6.77, 13.912], [1.544, 3.213, 7.61], [5.978, 0.838, 9.451], [6.539, 0.26, 5.687], [0.088, 8.867, 9.006], [5.784, 6.479, 8.669], [7.687, 3.846, 7.818], [4.573, 2.698, 7.93], [3.402, 7.724, 13.049], [4.22, 6.396, 9.398], [0.469, 8.68, 7.424], [9.09, 5.178, 6.179], [4.015, 6.193, 13.129], [5.279, 3.87, 8.844], [4.073, 8.821, 12.058], [10.352, 9.984, 6.648], [2.904, 3.034, 14.205], [0.412, 10.395, 12.917], [9.738, 0.863, 8.779], [2.069, 4.177, 15.014], [5.798, 6.813, 7.062], [9.228, 5.366, 10.298], [4.536, 1.378, 8.886], [9.944, 0.983, 7.178], [3.575, 8.362, 7.51], [9.832, 6.67, 13.907], [6.461, 5.6, 6.233], [3.144, 0.271, 15.632], [6.073, 9.755, 6.903], [4.232, 0.989, 12.716], [9.519, 5.755, 8.798], [6.605, 8.215, 6.751], [3.15, 3.108, 7.269], [6.627, 10.364, 8.319], [1.504, 2.949, 9.198], [10.481, 7.232, 6.907], [4.689, 1.382, 22.904], [8.339, 1.647, 14.915], [1.187, 8.103, 24.294], [1.184, 9.357, 22.71], [8.444, 0.011, 18.75], [6.435, 5.519, 23.193], [6.541, 5.433, 21.004], [1.189, 6.632, 22.906], [6.435, 4.144, 24.663], [8.183, 9.359, 22.711], [9.936, 5.52, 23.193], [4.688, 2.852, 24.295], [5.118, 5.383, 18.904], [1.202, 4.454, 20.416], [6.896, 3.255, 15.486], [9.899, 4.982, 21.065], [8.186, 6.635, 22.903], [3.653, 8.35, 14.546], [3.052, 0.169, 21.108], [1.19, 4.106, 22.714], [7.454, 7.255, 17.003], [6.407, 0.136, 21.027], [4.446, 4.982, 17.072], [1.377, 9.542, 20.544], [4.604, 1.156, 16.633], [2.938, 1.704, 24.721], [2.936, 4.145, 24.672], [1.056, 5.631, 18.783], [8.005, 3.944, 20.626], [9.932, 1.705, 24.721], [2.938, 6.956, 24.721], [5.648, 8.194, 19.258], [2.597, 8.342, 19.363], [4.677, 4.383, 20.601], [4.255, 3.009, 17.22], [6.436, 9.396, 24.669], [8.187, 1.387, 22.895], [4.686, 6.634, 22.902], [7.795, 9.28, 15.45], [9.934, 0.269, 23.194], [4.656, 1.225, 20.403], [6.435, 6.953, 24.72], [9.936, 6.955, 24.719], [4.692, 9.358, 22.708], [4.684, 4.107, 22.712], [2.936, 0.27, 23.193], [8.054, 7.692, 20.143], [4.385, 0.388, 18.587], [1.185, 1.382, 22.91], [4.165, 8.809, 18.15], [4.688, 8.103, 24.293], [0.072, 8.332, 19.596], [2.937, 9.396, 24.662], [8.186, 2.853, 24.29], [6.085, 7.954, 15.705], [9.663, 1.67, 17.239], [8.186, 4.111, 22.708], [6.441, 1.702, 24.718], [8.185, 8.104, 24.294], [9.935, 4.147, 24.665], [6.439, 0.267, 23.193], [2.906, 5.371, 21.063], [3.432, 2.856, 20.261], [6.866, 6.688, 18.994], [8.079, 9.575, 20.557], [10.079, 6.39, 16.924], [1.186, 2.855, 24.298], [9.646, 3.948, 13.26], [2.937, 5.517, 23.198], [9.931, 9.396, 24.666], [8.876, 2.238, 20.29], [8.298, 4.825, 18.764], [0.936, 7.698, 18.024], [7.052, 4.039, 13.668], [1.824, 7.446, 12.687], [9.863, 2.719, 14.582], [10.048, 9.103, 16.927], [5.47, 9.632, 16.583], [6.038, 4.963, 15.99], [6.666, 1.652, 16.901], [9.92, 10.472, 21.019], [0.401, 3.157, 19.011], [0.165, 1.404, 13.488], [0.802, 3.411, 15.733], [9.959, 4.508, 17.614], [4.676, 7.16, 16.917], [6.089, 2.868, 20.466], [1.104, 7.82, 15.149], [1.15, 0.45, 19.148], [8.156, 0.337, 16.71], [2.726, 5.097, 16.127], [8.231, 5.455, 13.2], [2.398, 8.823, 16.884], [7.287, 7.186, 13.904], [8.03, 8.724, 12.403], [9.277, 7.85, 15.716], [10.012, 1.321, 19.087]]}, "structure_after_r2SCAN": {"cell_angstrom": [10.5, 10.5, 30.0], "elements": "O O O O O O O O O O Si O O Si O Si O Si Si Si O O Si O Si Si O O O O O O O O O Si Si Si Si O O O O Si Si Si Si O O O O O O Si O Si Si Si O Si Si O O O Si O O O O O O O O O Hf O O Hf O O O O Hf Hf O Hf Hf O O O O O O O Hf Hf Hf O O O Hf O O O O Hf O O O O O Hf Hf O O O O Hf O O O Hf Hf O O Hf Hf O O O Hf O Hf O O Hf Hf O Hf O Hf O O O Zr O O Ta O O O O O O O O Zr O O O O Zr O Zr O O Zr Zr Ta", "tags": "1111110101100110011011001100011111101000000011001010110101000101010000002122121222221111211211111221122111122212122222112121221122222111112122111111111111111111111111111", "positions_angstrom": [[2.789, 5.484, 9.193], [1.894, 9.932, 13.654], [8.668, 9.666, 10.782], [0.554, 10.493, 11.184], [0.292, 4.763, 10.6], [2.658, 4.33, 11.435], [4.453, 9.65, 7.04], [8.85, 4.103, 15.777], [8.537, 1.467, 6.592], [8.831, 6.384, 11.395], [4.07, 4.959, 11.954], [7.376, 3.233, 5.279], [0.946, 4.693, 7.281], [4.352, 2.38, 13.38], [5.735, 10.454, 10.742], [6.876, 3.673, 9.202], [5.668, 2.308, 6.804], [4.97, 10.163, 12.123], [1.795, 4.397, 10.071], [7.638, 4.477, 6.32], [7.868, 4.393, 10.287], [6.929, 2.115, 9.703], [7.037, 1.801, 6.064], [3.736, 7.984, 9.099], [2.638, 9.37, 15.064], [10.001, 10.129, 9.926], [4.227, 7.091, 6.693], [0.634, 2.072, 6.872], [2.06, 8.692, 7.174], [9.872, 9.407, 13.306], [4.816, 3.601, 12.398], [4.764, 5.839, 10.782], [6.204, 9.764, 13.111], [5.519, 2.03, 14.44], [1.71, 5.268, 13.877], [10.15, 5.696, 7.304], [1.128, 6.761, 13.779], [1.544, 3.213, 7.61], [5.978, 0.838, 9.451], [6.539, 0.26, 5.687], [0.088, 8.867, 9.006], [5.784, 6.479, 8.669], [7.687, 3.846, 7.818], [4.573, 2.698, 7.93], [3.525, 7.694, 12.904], [4.218, 6.398, 9.375], [0.469, 8.68, 7.424], [9.09, 5.178, 6.179], [4.14, 6.169, 13.076], [5.279, 3.87, 8.844], [4.126, 8.781, 11.867], [10.352, 9.984, 6.648], [3.068, 3.014, 14.199], [0.591, 10.421, 12.841], [9.738, 0.863, 8.779], [2.217, 4.184, 14.949], [5.798, 6.813, 7.062], [9.268, 5.301, 10.284], [4.536, 1.378, 8.886], [9.944, 0.983, 7.178], [3.575, 8.362, 7.51], [10.017, 6.622, 13.835], [6.461, 5.6, 6.233], [3.435, 0.303, 15.443], [6.073, 9.755, 6.903], [4.118, 0.99, 12.544], [9.519, 5.755, 8.798], [6.605, 8.215, 6.751], [3.15, 3.108, 7.269], [6.627, 10.364, 8.319], [1.504, 2.949, 9.198], [10.481, 7.232, 6.907], [4.993, 1.629, 22.586], [8.35, 1.745, 14.676], [1.491, 8.35, 23.976], [1.488, 9.604, 22.392], [8.734, 0.202, 18.438], [6.74, 5.766, 22.875], [6.826, 5.675, 20.684], [1.493, 6.879, 22.588], [6.739, 4.391, 24.346], [8.487, 9.606, 22.393], [10.241, 5.768, 22.876], [4.993, 3.099, 23.977], [5.422, 5.526, 18.564], [1.483, 4.653, 20.084], [6.882, 3.434, 15.372], [10.194, 5.167, 20.748], [8.49, 6.882, 22.585], [3.828, 8.371, 14.365], [3.332, 0.44, 20.795], [1.494, 4.353, 22.396], [7.675, 7.557, 16.775], [6.721, 0.362, 20.694], [4.749, 5.302, 16.733], [1.653, 9.826, 20.246], [4.935, 1.223, 16.36], [3.243, 1.951, 24.403], [3.24, 4.392, 24.354], [1.285, 5.879, 18.532], [8.276, 4.138, 20.33], [10.236, 1.953, 24.403], [3.243, 7.203, 24.403], [5.792, 8.303, 19.03], [2.809, 8.553, 19.141], [4.961, 4.605, 20.288], [5.061, 3.308, 16.592], [6.74, 9.643, 24.351], [8.491, 1.634, 22.577], [4.991, 6.881, 22.584], [7.991, 9.395, 14.96], [10.238, 0.516, 22.876], [4.974, 1.442, 20.113], [6.74, 7.2, 24.402], [10.241, 7.202, 24.402], [4.997, 9.606, 22.391], [4.988, 4.354, 22.394], [3.24, 0.517, 22.876], [8.291, 7.958, 19.859], [4.628, 0.588, 18.316], [1.49, 1.629, 22.592], [4.374, 9.001, 17.939], [4.992, 8.35, 23.975], [0.27, 8.624, 19.348], [3.241, 9.644, 24.344], [8.491, 3.1, 23.972], [6.301, 8.05, 15.429], [9.906, 1.737, 16.797], [8.491, 4.358, 22.39], [6.745, 1.95, 24.4], [8.49, 8.351, 23.977], [10.239, 4.394, 24.347], [6.743, 0.514, 22.875], [3.188, 5.566, 20.738], [3.766, 3.075, 19.839], [7.137, 6.894, 18.767], [8.416, 9.83, 20.262], [10.238, 6.599, 16.71], [1.491, 3.102, 23.98], [9.742, 3.934, 13.17], [3.242, 5.764, 22.88], [10.236, 9.644, 24.348], [9.14, 2.464, 19.869], [8.51, 5.077, 18.504], [1.105, 7.881, 17.809], [7.095, 4.096, 13.503], [1.958, 7.406, 12.522], [9.938, 2.726, 14.519], [10.214, 9.328, 16.616], [5.808, 9.798, 16.348], [6.308, 5.428, 15.585], [6.938, 1.717, 16.754], [10.234, 10.78, 20.709], [0.652, 3.373, 18.619], [0.313, 1.395, 13.487], [0.879, 3.547, 15.631], [10.137, 4.726, 17.322], [4.821, 7.388, 16.666], [6.388, 3.09, 20.226], [1.296, 7.871, 14.962], [1.427, 0.695, 18.794], [8.34, 0.396, 16.392], [2.906, 5.02, 16.11], [8.353, 5.469, 13.157], [2.567, 8.93, 16.682], [7.433, 7.318, 13.681], [8.019, 9.037, 12.608], [9.53, 8.03, 15.413], [10.274, 1.522, 18.679]]}, "run_times": ["melt and quench of 2 cells with the learned potential PET-MAD, 64 runs (169 atoms): 3,575 to 5,745 s each on 4 vCPUs (AMD EPYC).", "r²SCAN relaxation, 128 runs (169 atoms): 101 to 1,097 s each on 16 vCPUs (AMD EPYC, Intel Xeon).", "HSE06 single point, 4 runs (169 atoms): 649 to 826 s each on 16 vCPUs (AMD EPYC, Intel Xeon)."]}